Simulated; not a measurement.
{"material": "GaN/In₀.₀₆₂₅Al₀.₀₆₂₅Ga₀.₈₇₅N on GaN(0001)", "family": "junctions of wurtzite nitrides and oxides", "design": {"substrate": "GaN", "face": "0001", "first": "GaN", "second": "In0.0625Al0.0625Ga0.875N"}, "junction": "GaN/In₀.₀₆₂₅Al₀.₀₆₂₅Ga₀.₈₇₅N on GaN(0001)", "substrate": "GaN", "face": "0001", "method": "VASP. Each layer is strained to the substrate's lattice and relaxed in r²SCAN+rVV10. Its band edges are HSE06's, plus the shift that spin–orbit coupling gives the valence edge in r²SCAN. A superlattice of the two, relaxed in r²SCAN, lines them up. An alloy's conduction edge is the centre of its lowest unfolded valley.", "check_against_measurements": {"summary": "Against ten measured wurtzite junctions, all with GaN or ZnO as one side, changes in the barrier for holes were worse than predicting none. That comes from ScAlN on GaN, which missed a second-hand value (Jin et al., 2020, as quoted by Lonergan et al., 2026) by 0.79 eV. Our DFT code gives the same barrier within 0.01, and the cause is unchecked. Scandium was left out of these rules after that was seen. The other nine missed by 0.07 on average, where their measured barriers average only 0.11 and none is over 0.25, so they miss the bar too. Of four barriers for electrons, two came out at about half the measured value, and one at over twice it. Larger barriers are unchecked, and the gaps weren't scored.", "properties": {"barrier for electrons": {"bar": "missed, with only four measured junctions against the six needed, which were 0.18 eV off on barriers that average 0.33", "least_change_taken_as_resolved": "0.35 eV"}, "barrier for holes": {"bar": "missed, with an error in a change of 0.25 eV, or 0.09 without one junction with scandium, where predicting no change has 0.17 and the bar is half of that", "least_change_taken_as_resolved": "0.35 eV"}}, "failed": {"barrier for holes, counting one junction with scandium, which was then left out of the family": "an error in a change of 0.25 eV, against a bar of 0.09 and 0.17 for predicting no change"}}, "limits": "The atoms are at rest and the interfaces abrupt. Each layer is taken as coherent and uniform, whether or not it could be grown so. This method's gaps are mostly too small, by up to about 0.3 eV in cubic III–V compounds, 0.5 in cubic II–VI ones and 0.9 in ZnO, so it can close a narrow gap that is really open. On this polar face the layers' polarisation gives them fields. The barriers are the steps at the interfaces, without those. An alloy's small cell can split its top valence bands without any strain, which lifts its valence edge. The small cell also mixes the valleys, so the conduction edge can lie 0.3 eV above the cell's lowest level, and is then uncertain by about 0.1. The line-up is the mean over two cuts of the alloy's cell, of which the first is shown.", "definition": "A barrier is the step in energy that a carrier meets in passing from the first layer into the second, as the mean of the superlattice's two interfaces. For electrons it is the second layer's conduction edge less the first's, and for holes the first layer's valence edge less the second's.", "barriers_eV": {"HSE06": {"electrons": -0.099, "holes": -0.055}, "HSE06 with spin–orbit coupling": {"electrons": -0.099, "holes": -0.053}}, "alignment_as_calculated": "of type I, with both carriers in the second layer, though its smaller barrier is near enough to zero for the method's error to change the type", "fields_along_0001_in_the_superlattices_layers_MV_per_cm": [0.4, -0.5], "first_layer": {"material": "GaN", "cell": "four atoms", "unstrained_a_by_Vegards_law_A": 3.182, "mean_strain_in_plane_percent": 0.0, "strain_along_growth_axis_percent": -0.0, "mean_tensile_stress_in_plane_GPa": 0.0, "mean_bond_lengths_A": {"Ga–N": 1.947}, "band_gap_eV": {"HSE06": 3.224, "HSE06 with spin–orbit coupling": 3.223}, "HSE06_valleys_above_conduction_edge_eV": {"Γ": [-0.0], "U": [2.18, 2.18, 2.18], "K": [3.11], "M": [3.15, 3.15, 3.15]}, "r2SCAN_splitting_of_top_two_valence_bands_eV": 0.004, "structure_before_relaxing": {"cell_A": [[3.182, 0.0, 0.0], [-1.591, 2.756, 0.0], [0.0, 0.0, 5.181]], "symbols": ["Ga", "N", "Ga", "N"], "positions_A": [[0.0, 1.837, 1.295], [0.0, 1.837, 3.238], [1.591, 0.919, 3.886], [1.591, 0.919, 0.648]]}, "structure_after_relaxing": {"cell_A": [[3.182, 0.0, 0.0], [-1.591, 2.756, 0.0], [0.0, 0.0, 5.181]], "symbols": ["Ga", "N", "Ga", "N"], "positions_A": [[0.0, 1.837, 1.291], [0.0, 1.837, 3.243], [1.591, 0.919, 3.881], [1.591, 0.919, 0.652]]}}, "second_layer": {"material": "In0.0625Al0.0625Ga0.875N", "cell": "one special quasirandom structure of 32 atoms", "unstrained_a_by_Vegards_law_A": 3.199, "mean_strain_in_plane_percent": -0.53, "strain_along_growth_axis_percent": 0.38, "mean_tensile_stress_in_plane_GPa": -2.3, "mean_bond_lengths_A": {"Al–N": 1.896, "Ga–N": 1.947, "In–N": 2.09}, "band_gap_eV": {"HSE06": 3.071, "HSE06 with spin–orbit coupling": 3.071}, "HSE06_valleys_above_conduction_edge_eV": {"Γ": [0.0], "U": [2.19, 2.18, 2.19], "K": [3.05], "M": [3.22, 3.24, 3.22]}, "r2SCAN_splitting_of_top_two_valence_bands_by_strain_and_the_cells_low_symmetry_eV": 0.009, "structure_before_relaxing": {"cell_A": [[6.364, 0.0, 0.0], [-3.182, 5.511, 0.0], [0.0, 0.0, 10.435]], "symbols": ["In", "N", "Ga", "N", "Ga", "N", "Ga", "N", "Ga", "N", "Al", "N", "Ga", "N", "Ga", "N", "Ga", "N", "Ga", "N", "Ga", "N", "Ga", "N", "Ga", "N", "Ga", "N", "Ga", "N", "Ga", "N"], "positions_A": [[0.0, 1.837, 1.304], [0.0, 1.837, 3.261], [1.591, 0.919, 3.913], [1.591, 0.919, 0.652], [0.0, 1.837, 6.522], [0.0, 1.837, 8.479], [1.591, 0.919, 9.131], [1.591, 0.919, 5.87], [-1.591, 4.593, 1.304], [-1.591, 4.593, 3.261], [0.0, 3.674, 3.913], [0.0, 3.674, 0.652], [-1.591, 4.593, 6.522], [-1.591, 4.593, 8.479], [0.0, 3.674, 9.131], [0.0, 3.674, 5.87], [3.182, 1.837, 1.304], [3.182, 1.837, 3.261], [4.773, 0.919, 3.913], [4.773, 0.919, 0.652], [3.182, 1.837, 6.522], [3.182, 1.837, 8.479], [4.773, 0.919, 9.131], [4.773, 0.919, 5.87], [1.591, 4.593, 1.304], [1.591, 4.593, 3.261], [3.182, 3.674, 3.913], [3.182, 3.674, 0.652], [1.591, 4.593, 6.522], [1.591, 4.593, 8.479], [3.182, 3.674, 9.131], [3.182, 3.674, 5.87]]}, "structure_after_relaxing": {"cell_A": [[6.364, 0.0, 0.0], [-3.182, 5.511, 0.0], [0.0, 0.0, 10.442]], "symbols": ["In", "N", "Ga", "N", "Ga", "N", "Ga", "N", "Ga", "N", "Al", "N", "Ga", "N", "Ga", "N", "Ga", "N", "Ga", "N", "Ga", "N", "Ga", "N", "Ga", "N", "Ga", "N", "Ga", "N", "Ga", "N"], "positions_A": [[0.0, 1.838, 1.337], [0.0, 1.877, 3.454], [1.606, 0.909, 3.955], [1.681, 0.861, 0.594], [0.0, 1.849, 6.514], [0.0, 1.84, 8.482], [1.603, 0.909, 9.1], [1.599, 0.917, 5.901], [-1.579, 4.595, 1.305], [-1.551, 4.573, 3.283], [0.0, 3.689, 3.953], [0.0, 3.78, 0.589], [-1.593, 4.588, 6.518], [-1.6, 4.585, 8.463], [-0.0, 3.69, 9.101], [0.0, 3.689, 5.845], [3.182, 1.826, 1.293], [3.182, 1.832, 3.259], [4.758, 0.909, 3.955], [4.683, 0.861, 0.594], [3.182, 1.848, 6.529], [3.182, 1.85, 8.473], [4.761, 0.909, 9.1], [4.765, 0.917, 5.901], [1.579, 4.595, 1.305], [1.551, 4.573, 3.283], [3.182, 3.674, 3.902], [3.182, 3.676, 0.666], [1.593, 4.588, 6.518], [1.6, 4.585, 8.463], [3.182, 3.676, 9.138], [3.182, 3.676, 5.858]]}}, "superlattice_before_relaxing": {"cell_A": [[6.364, 0.0, 0.0], [-3.182, 5.511, 0.0], [0.0, 0.0, 31.206]], "symbols": ["Ga", "N", "Ga", "N", "Ga", "N", "Ga", "N", "Ga", "N", "Ga", "N", "Ga", "N", "Ga", "N", "Ga", "N", "Ga", "N", "Ga", "N", "Ga", "N", "Ga", "N", "Ga", "N", "Ga", "N", "Ga", "N", "Ga", "N", "Ga", "N", "Ga", "N", "Ga", "N", "Ga", "N", "Ga", "N", "Ga", "N", "Ga", "N", "In", "N", "Ga", "N", "Ga", "N", "Ga", "N", "Ga", "N", "Al", "N", "Ga", "N", "Ga", "N", "Ga", "N", "Ga", "N", "Ga", "N", "Ga", "N", "Ga", "N", "Ga", "N", "Ga", "N", "Ga", "N", "In", "N", "Ga", "N", "Ga", "N", "Al", "N", "Ga", "N", "Ga", "N", "Ga", "N", "Ga", "N"], "positions_A": [[0.0, 1.837, 1.291], [-0.0, 1.837, 3.243], [1.591, 0.919, 3.881], [1.591, 0.919, 0.652], [0.0, 1.837, 6.471], [-0.0, 1.837, 8.423], [1.591, 0.919, 9.062], [1.591, 0.919, 5.833], [0.0, 1.837, 11.652], [-0.0, 1.837, 13.604], [1.591, 0.919, 14.243], [1.591, 0.919, 11.014], [-1.591, 4.593, 1.291], [-1.591, 4.593, 3.243], [-0.0, 3.674, 3.881], [0.0, 3.674, 0.652], [-1.591, 4.593, 6.471], [-1.591, 4.593, 8.423], [-0.0, 3.674, 9.062], [0.0, 3.674, 5.833], [-1.591, 4.593, 11.652], [-1.591, 4.593, 13.604], [-0.0, 3.674, 14.243], [0.0, 3.674, 11.014], [3.182, 1.837, 1.291], [3.182, 1.837, 3.243], [4.773, 0.919, 3.881], [4.773, 0.919, 0.652], [3.182, 1.837, 6.471], [3.182, 1.837, 8.423], [4.773, 0.919, 9.062], [4.773, 0.919, 5.833], [3.182, 1.837, 11.652], [3.182, 1.837, 13.604], [4.773, 0.919, 14.243], [4.773, 0.919, 11.014], [1.591, 4.593, 1.291], [1.591, 4.593, 3.243], [3.182, 3.674, 3.881], [3.182, 3.674, 0.652], [1.591, 4.593, 6.471], [1.591, 4.593, 8.423], [3.182, 3.674, 9.062], [3.182, 3.674, 5.833], [1.591, 4.593, 11.652], [1.591, 4.593, 13.604], [3.182, 3.674, 14.243], [3.182, 3.674, 11.014], [0.0, 1.838, 16.88], [-0.0, 1.877, 18.997], [1.606, 0.909, 19.498], [1.681, 0.861, 16.137], [-0.0, 1.849, 22.056], [0.0, 1.84, 24.024], [1.603, 0.909, 24.642], [1.599, 0.917, 21.443], [-1.579, 4.595, 16.848], [-1.551, 4.573, 18.825], [-0.0, 3.689, 19.495], [0.0, 3.78, 16.132], [-1.593, 4.588, 22.06], [-1.6, 4.585, 24.005], [-0.0, 3.69, 24.643], [-0.0, 3.689, 21.387], [3.182, 1.826, 16.835], [3.182, 1.832, 18.802], [4.758, 0.909, 19.498], [4.683, 0.861, 16.137], [3.182, 1.848, 22.072], [3.182, 1.85, 24.015], [4.761, 0.909, 24.642], [4.765, 0.917, 21.443], [1.579, 4.595, 16.848], [1.551, 4.573, 18.825], [3.182, 3.674, 19.445], [3.182, 3.676, 16.209], [1.593, 4.588, 22.06], [1.6, 4.585, 24.005], [3.182, 3.676, 24.681], [3.182, 3.676, 21.401], [0.0, 1.838, 27.322], [-0.0, 1.877, 29.439], [1.606, 0.909, 29.94], [1.681, 0.861, 26.579], [-1.579, 4.595, 27.29], [-1.551, 4.573, 29.267], [-0.0, 3.689, 29.937], [0.0, 3.78, 26.574], [3.182, 1.826, 27.277], [3.182, 1.832, 29.244], [4.758, 0.909, 29.94], [4.683, 0.861, 26.579], [1.579, 4.595, 27.29], [1.551, 4.573, 29.267], [3.182, 3.674, 29.887], [3.182, 3.676, 26.651]]}, "superlattice_after_relaxing": {"cell_A": [[6.364, 0.0, 0.0], [-3.182, 5.511, 0.0], [0.0, 0.0, 31.206]], "symbols": ["Ga", "N", "Ga", "N", "Ga", "N", "Ga", "N", "Ga", "N", "Ga", "N", "Ga", "N", "Ga", "N", "Ga", "N", "Ga", "N", "Ga", "N", "Ga", "N", "Ga", "N", "Ga", "N", "Ga", "N", "Ga", "N", "Ga", "N", "Ga", "N", "Ga", "N", "Ga", "N", "Ga", "N", "Ga", "N", "Ga", "N", "Ga", "N", "In", "N", "Ga", "N", "Ga", "N", "Ga", "N", "Ga", "N", "Al", "N", "Ga", "N", "Ga", "N", "Ga", "N", "Ga", "N", "Ga", "N", "Ga", "N", "Ga", "N", "Ga", "N", "Ga", "N", "Ga", "N", "In", "N", "Ga", "N", "Ga", "N", "Al", "N", "Ga", "N", "Ga", "N", "Ga", "N", "Ga", "N"], "positions_A": [[0.0, 1.852, 1.273], [0.0, 1.845, 3.229], [1.588, 0.923, 3.874], [1.6, 0.919, 0.672], [0.0, 1.839, 6.465], [-0.0, 1.837, 8.414], [1.591, 0.919, 9.054], [1.59, 0.921, 5.824], [-0.0, 1.835, 11.652], [-0.0, 1.833, 13.612], [1.605, 0.905, 14.223], [1.59, 0.918, 11.005], [-1.588, 4.593, 1.295], [-1.591, 4.594, 3.243], [0.0, 3.676, 3.881], [0.0, 3.694, 0.617], [-1.59, 4.596, 6.465], [-1.59, 4.594, 8.414], [0.0, 3.673, 9.054], [0.0, 3.676, 5.828], [-1.595, 4.589, 11.636], [-1.6, 4.585, 13.582], [-0.0, 3.688, 14.217], [-0.0, 3.671, 11.005], [3.182, 1.846, 1.303], [3.182, 1.844, 3.248], [4.776, 0.923, 3.874], [4.764, 0.919, 0.672], [3.182, 1.838, 6.462], [3.182, 1.836, 8.412], [4.773, 0.919, 9.054], [4.774, 0.921, 5.824], [3.182, 1.84, 11.639], [3.182, 1.842, 13.586], [4.759, 0.905, 14.223], [4.774, 0.918, 11.005], [1.589, 4.593, 1.295], [1.591, 4.594, 3.243], [3.182, 3.679, 3.885], [3.182, 3.679, 0.644], [1.59, 4.596, 6.465], [1.59, 4.594, 8.414], [3.182, 3.674, 9.046], [3.182, 3.677, 5.832], [1.595, 4.589, 11.636], [1.599, 4.585, 13.582], [3.182, 3.672, 14.249], [3.182, 3.672, 10.992], [-0.0, 1.835, 16.894], [-0.0, 1.875, 19.01], [1.606, 0.905, 19.508], [1.682, 0.858, 16.157], [-0.0, 1.847, 22.063], [0.0, 1.839, 24.031], [1.603, 0.909, 24.648], [1.599, 0.915, 21.452], [-1.579, 4.59, 16.861], [-1.55, 4.569, 18.838], [-0.0, 3.686, 19.507], [-0.0, 3.777, 16.147], [-1.593, 4.586, 22.068], [-1.6, 4.585, 24.012], [0.0, 3.69, 24.649], [0.0, 3.687, 21.398], [3.182, 1.824, 16.85], [3.182, 1.829, 18.815], [4.758, 0.905, 19.508], [4.681, 0.858, 16.157], [3.182, 1.847, 22.079], [3.182, 1.849, 24.022], [4.761, 0.909, 24.648], [4.765, 0.915, 21.452], [1.579, 4.59, 16.861], [1.55, 4.569, 18.838], [3.182, 3.672, 19.455], [3.182, 3.673, 16.222], [1.593, 4.586, 22.067], [1.6, 4.585, 24.012], [3.182, 3.676, 24.686], [3.182, 3.674, 21.41], [0.0, 1.838, 27.326], [0.0, 1.879, 29.44], [1.607, 0.909, 29.935], [1.682, 0.861, 26.585], [-1.579, 4.595, 27.293], [-1.551, 4.573, 29.269], [0.0, 3.692, 29.934], [0.0, 3.78, 26.58], [3.182, 1.827, 27.279], [3.182, 1.835, 29.244], [4.757, 0.909, 29.935], [4.683, 0.861, 26.585], [1.579, 4.595, 27.293], [1.552, 4.573, 29.269], [3.182, 3.676, 29.891], [3.182, 3.677, 26.655]]}, "run_times": ["r²SCAN+rVV10 relaxation of a strained layer in VASP, 2 runs (4 to 32 atoms): 84 to 1,691 s each on 16 vCPUs (AMD EPYC, Intel Xeon).", "r²SCAN and HSE06 levels of a strained layer in VASP, 2 runs (4 to 32 atoms): 319 to 3,775 s each on 16 vCPUs (AMD EPYC).", "r²SCAN levels of a strained layer, without and with spin–orbit coupling, in VASP, 2 runs (4 to 32 atoms): 88 to 1,575 s each on 16 vCPUs (AMD EPYC).", "r²SCAN relaxation of the superlattice in VASP, 2 runs (96 atoms): 1,671 to 2,517 s each on 60 vCPUs (Intel Xeon)."]}